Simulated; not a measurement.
{"formula": "K2CuNiF6", "space_group": "P4/mmm", "property": "relaxed structure and formation energy", "method": {"name": "r²SCAN+U (U = 2.4 eV on Ni)", "program": "dft", "known_error": "On oxides and halides with a U in our tests, it missed measured formation enthalpies by 0.03 eV per atom and volumes by 1% on average. Its competing phases and elements may have used any of our builds. Put on one zero, their energies agreed within 0.13 meV per atom in nine of ten, but about one magnetic run in fifty ended in another state."}, "notes": ["A learned potential took the relaxation's first steps, and DFT finished it. No distortion of lower symmetry was looked for, except any that an order of spins or orbitals brings, so the crystal may be unstable against one.", "The hull is built from a list of measured and predicted phases of these elements, in the same method. Most of those were relaxed by a learned potential and then loosely by DFT, which in a few left the potential's cell as it was.", "The energies of the metals with a U, and of O₂, F₂ and Cl₂, each have a shift that is fitted to measured formation enthalpies.", "In our tests on fluorides of Cr and Co, the method favoured the metal's higher valence by about 0.2 eV per metal atom, which bears on the energy above the hull.", "The states at the Fermi level are averaged over about 0.1 eV.", "A label such as F1 counts that element's sites, in the structure's order.", "The formation energy is relative to bcc K, fcc Cu, Ni's fitted energy and F₂'s fitted energy.", "Our list of phases has no other structure of this formula, so none was compared.", "r²SCAN+U can choose the wrong magnetic order, or give one to a crystal that really has none."], "caution": "Some of these results are doubtful; see the notes after them.", "values": {"formation_energy_eV_per_atom": -2.52, "energy_above_hull_meV_per_atom": 19, "band_gap_eV": 0.0, "states_at_fermi_level_per_eV_per_atom": 0.11, "unenhanced_sommerfeld_coefficient_mJ_per_K2_per_mol_of_atoms": 0.27, "density_g_per_cm3": 4.05, "volume_Å3_per_atom": 12.9, "magnetic_order": "ferrimagnetic", "kind_of_order_is_decided_in_this_method": true, "net_moment_μB_per_formula_unit": 1.0, "dimensions_of_bonding": 3, "is_polar": false, "nearest_neighbours_Å": {"Cu–F": 1.99, "Ni–F": 2.0, "K–F": 2.82}, "neighbours": {"K": "12 F (4 at 2.82, 4 at 2.84 and 4 at 2.85 Å) [KF₁₂ cuboctahedron]", "Cu": "6 F (2 at 1.99 and 4 at 2.01 Å) [CuF₆ octahedron]", "Ni": "6 F (2 at 2.00 and 4 at 2.01 Å) [NiF₆ octahedron]", "F1": "2 Ni at 2.01 Å (180° apart) and 4 K at 2.84 Å", "F2": "2 Cu at 2.01 Å (180° apart) and 4 K at 2.82 Å", "F3": "1 Cu at 1.99 Å, 1 Ni at 2.00 Å (Cu–F–Ni 180°) and 4 K at 2.85 Å"}, "shortest_distances_of_other_pairs_Å": {"K–Cu": 3.46, "K–Ni": 3.48, "K–K": 3.95, "Cu–Ni": 3.98}, "lowest_mixture_of_other_formulas": [{"formula": "KCuF3", "space_group": "I4/mcm", "share_of_atoms": 0.5, "formation_energy_eV_per_atom": -2.403, "structure_is_from": "the Materials Project"}, {"formula": "KNiF3", "space_group": "Pm-3m", "share_of_atoms": 0.5, "formation_energy_eV_per_atom": -2.675, "structure_is_from": "the Materials Project"}], "energy_above_that_mixture_meV_per_atom": 19}, "structure": {"cell": {"a": 4.024, "c": 7.965}, "sites": [["K", "2g", 0, 0, 0.248], ["Cu", "1c", 0.5, 0.5, 0], ["Ni", "1d", 0.5, 0.5, 0.5], ["F", "2e", 0, 0.5, 0.5], ["F", "2f", 0, 0.5, 0], ["F", "2h", 0.5, 0.5, 0.2494]], "relaxed_in": "r²SCAN+U (U = 2.4 eV on Ni)", "before_relaxation": {"source": "a calculated one, made by putting other elements into a structure from the Materials Project or the Crystallography Open Database and relaxing it with the learned potential PET-OMat", "space_group": "P4/mmm", "cell": {"a": 4.074, "c": 8.145}, "sites": [["K", "2g", 0, 0, 0.2484], ["Cu", "1c", 0.5, 0.5, 0], ["Ni", "1d", 0.5, 0.5, 0.5], ["F", "2e", 0, 0.5, 0.5], ["F", "2f", 0, 0.5, 0], ["F", "2h", 0.5, 0.5, 0.2511]]}}, "notes_on_the_results": {"notes": ["Through its 6 F, Cu shares corners with 4 Cu (Cu–F–Cu 180°) and 2 Ni. Through its 6 F, Ni shares corners with 2 Cu and 4 Ni (Ni–F–Ni 180°). That count leaves out K.", "The Cu ions lie on a symmetry axis and, by a rough count from the net moment, may have their d level partly filled, and no run started from a Jahn–Teller distortion that alternates from ion to ion. So r²SCAN+U could have missed a gap that needs such a distortion, or an order of the orbitals or charges.", "Occupations of the d shells' natural orbitals, out of 1 for each spin, with U = 2.4 eV on Ni: Ni, majority 1.00 × 4, 0.99 and minority 1.00 × 3, 0.11, 0.09.", "The electrons with a U may settle in several states, and this is the lowest that a search found in this cell.", "Its electrons could fill whole bands, but these overlap the next by at least 0.94 eV.", "The crystal comes out as a metal with its U, which suits insulators: a U favours moments, and an order of charges or orbitals that would open a gap can be missed."]}, "run_times": {"relaxation_and_ground_state": ["r²SCAN+U single point, 15 runs: from 13 s (10 atoms, 64 k-points, spin-polarised) to 47 s (10 atoms, 648 k-points, spin-polarised) on 4 vCPUs (Intel Xeon), summing to 5.4 min.", "r²SCAN+U single point, 3 runs (20 atoms, spin-polarised, light settings): from 8 s (128 k-points) to 14 s (96 k-points) on 16 vCPUs, summing to 33 s.", "r²SCAN+U search for the lowest filling of the orbitals, 2 runs (10 atoms, 18 k-points, spin-polarised, light settings): 10 to 19 s each on 4 vCPUs (Intel Xeon).", "r²SCAN+U relaxation, 3 runs (spin-polarised): from 7 s to 23 s (both of those: 10 atoms, 294 k-points, 5 steps) on 16 vCPUs, summing to 40 s.", "r²SCAN+U single point (20 atoms, 96 k-points, spin-polarised, light settings): 36 s on 4 vCPUs (Intel Xeon).", "r²SCAN+U single point with band energies, 2 runs (10 atoms, 648 k-points, spin-polarised): 17 s (bands at 14 k-points) and 19 s (bands at 160 k-points) on 16 vCPUs (Intel Xeon).", "Together these used 55 vCPU-minutes."]}}